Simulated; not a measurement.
{"formula": "Sc3Se3S", "space_group": "I4_132", "property": "core-level binding energy in X-ray photoemission", "of": {"line": "Se 3d5/2"}, "method": {"name": "HSE06 without the valence electrons' spin–orbit coupling, with a core electron lifted to the Fermi level on one atom in a supercell of 28 atoms, and the valence electrons relaxed (ΔSCF)", "program": "dft", "known_error": "In our tests without moments, this calculation in HSE06 put 15 measured lines of elements past Ti too low by 0.4 to 2.8 eV, so only differences between one element's crystals should be set against measurements."}, "notes": ["The energies are the calculation's own, with no measured line to set their scale. In the supercell, the DFT code's search for a lower state of the electrons was off. Satellites, vibrations and surfaces are left out."], "values": {"binding_energy_from_the_fermi_level_eV": 53.82, "counted_from": "the Fermi level"}, "structure": {"cell": {"a": 10.724}, "sites": [["Sc", "24g", 0.125, 0.1259, 0.3759], ["Se", "24h", 0.125, 0.3744, 0.8756], ["S", "8a", 0.125, 0.125, 0.125]], "relaxed_in": "r²SCAN", "starting_structure": "a calculated one from the Alexandria database"}, "ground_state": {"method": "r²SCAN", "program": "dft", "energy_above_hull_meV_per_atom": 28, "magnetic_order": "none"}, "notes_on_the_results": {"notes": ["The same calculation in plain r²SCAN gives 54.64 eV. Part of that difference is the core's own, and alike in all of the element's crystals.", "The remaining notes are on the crystal's structure and ground state.", "The ground state's Fermi level lies about 0.9 eV above a gap of about 0.8 eV, with 4 electrons between them for every 28 atoms."]}, "run_times": {"this_property": ["HSE06 single point (28 atoms, 32 k-points): 95 s on 16 vCPUs (AMD EPYC).", "HSE06 ΔSCF core-level binding energy from a ground state and a spin-polarised core-hole run (28 atoms, 32 k-points): 20 min on 32 vCPUs (AMD EPYC).", "r²SCAN single point (28 atoms, 32 k-points): 35 s on 4 vCPUs (AMD EPYC).", "r²SCAN ΔSCF core-level binding energy from a ground state and a spin-polarised core-hole run (28 atoms, 32 k-points): 81 s on 16 vCPUs (AMD EPYC).", "Together these used 12 vCPU-hours."]}}